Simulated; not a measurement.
{"formula": "BePo", "space_group": "F-43m", "property": "refractive index and optical absorption", "method": {"name": "r²SCAN by independent particles, moved to HSE06's gap, without excitons, local fields, phonons or spin–orbit coupling", "program": "dft", "known_error": "In our tests on 54 crystals with direct gaps over 1.2 eV, it missed the refractive index measured below the gap by 3% on average, while Abbe numbers were about a quarter too high, and absorption near the edge was often only half the measured."}, "notes": ["The onsets share the error of HSE06's gap. We have no test against measurement on compounds of Po or At, and in our tests on 56 of Tl, Pb or Bi, HSE06 without spin–orbit coupling missed the measured gap by 0.5 eV on average, and was usually too wide.", "The remaining notes are on the crystal's structure and ground state.", "Nearly all the compounds of Po from which the hull is built are copies of like elements' compounds, so a missing competing phase is likelier than usual.", "Without spin–orbit coupling, the gap in r²SCAN of a compound of Pb, Bi or Po can be far wider than the real one, as it is in PbTe and Bi₂Te₃.", "With spin–orbit coupling a gap in r²SCAN is usually too narrow, so it needn't be nearer the real one than the gap without."], "caution": "Some of these results are doubtful; see the notes after them.", "values": {"refractive_index_at_long_wavelengths": 2.86, "electronic_permittivity": 8.19, "refractive_index_at_589_nm": 3.14, "abbe_number": null, "onset_of_direct_absorption_at_1_per_μm_eV": 2.5, "onset_above_band_gap_eV": 0.26, "onset_of_direct_absorption_at_10_per_μm_eV": 3.28, "direct_absorption_at_589_nm_per_μm": 0, "efficiency_of_an_ideal_solar_cell_0.5_μm_thick_by_direct_absorption_percent": 10.6}, "structure": {"cell": {"a": 5.87}, "sites": [["Be", "4a", 0, 0, 0], ["Po", "4c", 0.25, 0.25, 0.25]], "relaxed_in": "r²SCAN", "starting_structure": "a calculated one from the Materials Cloud three-dimensional crystals database, as copied in the data set Massive Atomic Diversity"}, "ground_state": {"method": "r²SCAN", "program": "dft", "energy_above_hull_meV_per_atom": 0, "magnetic_order": "none"}, "notes_on_the_results": {"notes": ["Every transition is moved up by 0.24 eV, which makes the least direct gap 2.45 eV, as in HSE06. The band gap in HSE06 is 2.24 eV, and without phonons nothing is absorbed between the two.", "The transition across r²SCAN's least direct gap, at Γ, is allowed: its Kane energy 2|p|²/m is 19.40 eV, as a mean over polarisations. That is summed over the 3 transitions within about 0.03 eV of the lowest.", "Up to 9 eV, the mean ε₂, smoothed, has a peak of 29 at 5.2 eV.", "The index rises by 0.2944 from 656 to 486 nm, for an Abbe number of 7.3, which doesn't count, since the crystal absorbs at or near those wavelengths.", "Sunlight (AM1.5G) offers 10.0 mA/cm² above the band gap of 2.24 eV, of which a film 500 nm thick on a mirror, with no reflection at its front, absorbs 6.0 by direct transitions. With only the radiative loss of a perfect absorber with that gap, a film's efficiency would be 10.6%.", "Spin–orbit coupling, which is left out, narrows the least direct gap by 0.82 eV, and may move the onsets by as much. The absorption at 589 nm could then be much stronger. A solar cell's efficiency could be far from this one."]}, "run_times": {"this_property": ["HSE06 single point with band energies (2 atoms, 6×6×6 k-mesh, bands at 2 k-points): 14 s on 16 vCPUs (Intel Xeon).", "r²SCAN single point with independent-particle optics, 2 runs (2 atoms, 7×7×7 k-mesh): 3 s (1 k-point for the optics, 5 empty bands) and 5 s (11 empty bands) on 4 vCPUs (AMD EPYC).", "Together these used 4.3 vCPU-minutes."]}}